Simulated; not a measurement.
{"series": "P on the In site of InP in a stack of In₀.₅Ga₀.₅As on InP(001), by its depth at interface 1, the (001) interface of In₀.₅Ga₀.₅As under InP", "what_changes": "its depth, and with it the local bonds and strain, and the potential of any built-in field, which in a glass is an accident of this small cell", "about": "These values are gathered from the members' own records, and the series may have further members that aren't given here. A pair of members is compared in the methods that have both. The methods disagree on it if two put it in opposite orders, each by more than any stated margin, and it's otherwise too close to tell if one is within that margin. Signs are counted likewise. A percentage is null where the mean size is within the margin. Agreement between methods doesn't show that they're right.", "quantities": [{"quantity": "the level +2/+1, in eV over the valence edge of In₀.₅Ga₀.₅As", "methods_and_checks": ["Plane-wave PAW DFT, with waves that fade out about a cutoff of 510 eV and end at 561, the one k-point (¼, ¼, ¼) and 0.01 eV of Gaussian smearing. The meta-GGA r²SCAN and the screened hybrid HSE06 each relaxed all the atoms, at a fixed lattice. Each cell is a periodic stack of 200 to 350 atoms or so, and a charge's images are corrected for in a model of layered dielectrics. Each charge has the lowest form that a search found near that site with the charge kept at the defect. Where a level lies outside the stack's gap, one of its charges is only metastable, and may lie several eV over a form that gives its carrier to the bands. A layer's band edges are calculated apart, in the same functional on a k-mesh, and lined up by the potential at its inner atoms. They are the bulk material's, and lack a thin layer's confinement, though a monolayer's are those of the lone sheet. A crystal's have r²SCAN's shift from spin–orbit coupling, which nothing else has, and a glass's lie in the tails of its bands. Against 10 measured levels of dangling bonds at Si and SiC under SiO₂, HSE06 was 0.58 eV off on average (28% of the gap). That failed our check, as it did no better between like cases than predicting no change. On Si its +1/0 levels were on average 0.31 eV too low (28%), and its 0/−1 levels 0.13 eV too high (12%). On SiC those of a C adatom over a second-layer C, which may not be the measured centre, were 2.01 eV too high (62%). Against 46 measured levels of main-group defects in bulk crystals, placed in the middle of such stacks' channels, HSE06 gave a value for 43, and was 0.13 eV off on average (7% of the gap). That missed our marks, but beat predicting no change between like cases. Against 24 measured levels of transition metals placed likewise, HSE06 was 0.18 eV off on average (13% of the gap). That passed our check. Against 7 measured valence offsets of heterojunctions, HSE06 was 0.12 eV off on average (23% of their size). That missed our marks, but beat predicting no change between like cases. HSE06's isotropic hyperfine couplings were a median of 22% from 9 measured ones. That missed our marks, but beat predicting no change between like cases."], "members": [{"member": "1.0 Å into the InP from interface 1, the (001) interface of In₀.₅Ga₀.₅As under InP (at In112, which was bonded to two As and two P)", "HSE06": 0.42, "HISS": 0.57, "TASK": 0.38, "r²SCAN": 0.18}, {"member": "3.8 Å into the InP from interface 1, the (001) interface of In₀.₅Ga₀.₅As under InP (at In127, which was bonded to four P)", "HSE06": 0.43, "HISS": 0.56, "TASK": 0.37, "r²SCAN": 0.2}, {"member": "6.8 Å into the InP from interface 1, the (001) interface of In₀.₅Ga₀.₅As under InP (at In144, which was bonded to four P)", "HSE06": 0.47, "HISS": 0.6, "TASK": 0.42, "r²SCAN": 0.23}], "agreement": {"margin": 0.05, "HISS against HSE06": {"on_each_member's_sign": {"agree": 3, "disagree": 0}, "on_each_pair's_order": {"agree": 0, "disagree": 0, "too_close_to_tell": 3}, "mean_difference": 0.137, "mean_absolute_difference_as_percent_of_the_mean_size": 31.1, "mean_absolute_difference_in_changes_between_members_as_percent_of_their_mean_size": null}, "TASK against HSE06": {"on_each_member's_sign": {"agree": 3, "disagree": 0}, "on_each_pair's_order": {"agree": 0, "disagree": 0, "too_close_to_tell": 3}, "mean_difference": -0.05, "mean_absolute_difference_as_percent_of_the_mean_size": 11.4, "mean_absolute_difference_in_changes_between_members_as_percent_of_their_mean_size": null}, "r²SCAN against HSE06": {"on_each_member's_sign": {"agree": 3, "disagree": 0}, "on_each_pair's_order": {"agree": 0, "disagree": 0, "too_close_to_tell": 3}, "mean_difference": -0.237, "mean_absolute_difference_as_percent_of_the_mean_size": 53.8, "mean_absolute_difference_in_changes_between_members_as_percent_of_their_mean_size": null}}}, {"quantity": "the level +1/0, in eV over the valence edge of In₀.₅Ga₀.₅As", "methods_and_checks": ["Plane-wave PAW DFT, with waves that fade out about a cutoff of 510 eV and end at 561, the one k-point (¼, ¼, ¼) and 0.01 eV of Gaussian smearing. The meta-GGA r²SCAN and the screened hybrid HSE06 each relaxed all the atoms, at a fixed lattice. Each cell is a periodic stack of 200 to 350 atoms or so, and a charge's images are corrected for in a model of layered dielectrics. Each charge has the lowest form that a search found near that site with the charge kept at the defect. Where a level lies outside the stack's gap, one of its charges is only metastable, and may lie several eV over a form that gives its carrier to the bands. A layer's band edges are calculated apart, in the same functional on a k-mesh, and lined up by the potential at its inner atoms. They are the bulk material's, and lack a thin layer's confinement, though a monolayer's are those of the lone sheet. A crystal's have r²SCAN's shift from spin–orbit coupling, which nothing else has, and a glass's lie in the tails of its bands. Against 10 measured levels of dangling bonds at Si and SiC under SiO₂, HSE06 was 0.58 eV off on average (28% of the gap). That failed our check, as it did no better between like cases than predicting no change. On Si its +1/0 levels were on average 0.31 eV too low (28%), and its 0/−1 levels 0.13 eV too high (12%). On SiC those of a C adatom over a second-layer C, which may not be the measured centre, were 2.01 eV too high (62%). Against 46 measured levels of main-group defects in bulk crystals, placed in the middle of such stacks' channels, HSE06 gave a value for 43, and was 0.13 eV off on average (7% of the gap). That missed our marks, but beat predicting no change between like cases. Against 24 measured levels of transition metals placed likewise, HSE06 was 0.18 eV off on average (13% of the gap). That passed our check. Against 7 measured valence offsets of heterojunctions, HSE06 was 0.12 eV off on average (23% of their size). That missed our marks, but beat predicting no change between like cases. HSE06's isotropic hyperfine couplings were a median of 22% from 9 measured ones. That missed our marks, but beat predicting no change between like cases."], "members": [{"member": "1.0 Å into the InP from interface 1, the (001) interface of In₀.₅Ga₀.₅As under InP (at In112, which was bonded to two As and two P)", "HSE06": 0.58, "HISS": 0.76, "TASK": 0.55, "r²SCAN": 0.38}, {"member": "3.8 Å into the InP from interface 1, the (001) interface of In₀.₅Ga₀.₅As under InP (at In127, which was bonded to four P)", "HSE06": 0.54, "HISS": 0.69, "TASK": 0.49, "r²SCAN": 0.35}, {"member": "6.8 Å into the InP from interface 1, the (001) interface of In₀.₅Ga₀.₅As under InP (at In144, which was bonded to four P)", "HSE06": 0.59, "HISS": 0.74, "TASK": 0.55, "r²SCAN": 0.4}], "agreement": {"margin": 0.05, "HISS against HSE06": {"on_each_member's_sign": {"agree": 3, "disagree": 0}, "on_each_pair's_order": {"agree": 0, "disagree": 0, "too_close_to_tell": 3}, "mean_difference": 0.16, "mean_absolute_difference_as_percent_of_the_mean_size": 28.1, "mean_absolute_difference_in_changes_between_members_as_percent_of_their_mean_size": null}, "TASK against HSE06": {"on_each_member's_sign": {"agree": 3, "disagree": 0}, "on_each_pair's_order": {"agree": 0, "disagree": 0, "too_close_to_tell": 3}, "mean_difference": -0.04, "mean_absolute_difference_as_percent_of_the_mean_size": 7.0, "mean_absolute_difference_in_changes_between_members_as_percent_of_their_mean_size": null}, "r²SCAN against HSE06": {"on_each_member's_sign": {"agree": 3, "disagree": 0}, "on_each_pair's_order": {"agree": 0, "disagree": 0, "too_close_to_tell": 3}, "mean_difference": -0.193, "mean_absolute_difference_as_percent_of_the_mean_size": 33.9, "mean_absolute_difference_in_changes_between_members_as_percent_of_their_mean_size": null}}}, {"quantity": "the level 0/−1, in eV over the valence edge of In₀.₅Ga₀.₅As", "methods_and_checks": ["Plane-wave PAW DFT, with waves that fade out about a cutoff of 510 eV and end at 561, the one k-point (¼, ¼, ¼) and 0.01 eV of Gaussian smearing. The meta-GGA r²SCAN and the screened hybrid HSE06 each relaxed all the atoms, at a fixed lattice. Each cell is a periodic stack of 200 to 350 atoms or so, and a charge's images are corrected for in a model of layered dielectrics. Each charge has the lowest form that a search found near that site with the charge kept at the defect. Where a level lies outside the stack's gap, one of its charges is only metastable, and may lie several eV over a form that gives its carrier to the bands. A layer's band edges are calculated apart, in the same functional on a k-mesh, and lined up by the potential at its inner atoms. They are the bulk material's, and lack a thin layer's confinement, though a monolayer's are those of the lone sheet. A crystal's have r²SCAN's shift from spin–orbit coupling, which nothing else has, and a glass's lie in the tails of its bands. Against 10 measured levels of dangling bonds at Si and SiC under SiO₂, HSE06 was 0.58 eV off on average (28% of the gap). That failed our check, as it did no better between like cases than predicting no change. On Si its +1/0 levels were on average 0.31 eV too low (28%), and its 0/−1 levels 0.13 eV too high (12%). On SiC those of a C adatom over a second-layer C, which may not be the measured centre, were 2.01 eV too high (62%). Against 46 measured levels of main-group defects in bulk crystals, placed in the middle of such stacks' channels, HSE06 gave a value for 43, and was 0.13 eV off on average (7% of the gap). That missed our marks, but beat predicting no change between like cases. Against 24 measured levels of transition metals placed likewise, HSE06 was 0.18 eV off on average (13% of the gap). That passed our check. Against 7 measured valence offsets of heterojunctions, HSE06 was 0.12 eV off on average (23% of their size). That missed our marks, but beat predicting no change between like cases. HSE06's isotropic hyperfine couplings were a median of 22% from 9 measured ones. That missed our marks, but beat predicting no change between like cases."], "members": [{"member": "1.0 Å into the InP from interface 1, the (001) interface of In₀.₅Ga₀.₅As under InP (at In112, which was bonded to two As and two P)", "HSE06": 1.2, "HISS": 1.37, "TASK": 1.02, "r²SCAN": 0.92}, {"member": "3.8 Å into the InP from interface 1, the (001) interface of In₀.₅Ga₀.₅As under InP (at In127, which was bonded to four P)", "HSE06": 1.26, "HISS": 1.48, "TASK": 1.16, "r²SCAN": 0.97}, {"member": "6.8 Å into the InP from interface 1, the (001) interface of In₀.₅Ga₀.₅As under InP (at In144, which was bonded to four P)", "HSE06": 1.27, "HISS": 1.47, "TASK": 1.15, "r²SCAN": 0.97}], "agreement": {"margin": 0.05, "HISS against HSE06": {"on_each_member's_sign": {"agree": 3, "disagree": 0}, "on_each_pair's_order": {"agree": 2, "disagree": 0, "too_close_to_tell": 1}, "mean_difference": 0.197, "mean_absolute_difference_as_percent_of_the_mean_size": 15.8, "mean_absolute_difference_in_changes_between_members_as_percent_of_their_mean_size": null}, "TASK against HSE06": {"on_each_member's_sign": {"agree": 3, "disagree": 0}, "on_each_pair's_order": {"agree": 2, "disagree": 0, "too_close_to_tell": 1}, "mean_difference": -0.133, "mean_absolute_difference_as_percent_of_the_mean_size": 10.7, "mean_absolute_difference_in_changes_between_members_as_percent_of_their_mean_size": null}, "r²SCAN against HSE06": {"on_each_member's_sign": {"agree": 3, "disagree": 0}, "on_each_pair's_order": {"agree": 0, "disagree": 0, "too_close_to_tell": 3}, "mean_difference": -0.29, "mean_absolute_difference_as_percent_of_the_mean_size": 23.3, "mean_absolute_difference_in_changes_between_members_as_percent_of_their_mean_size": null}}}, {"quantity": "the formation energy of charge +2, in eV, with atoms exchanged with their elements and the Fermi level at the valence edge of In₀.₅Ga₀.₅As", "methods_and_checks": ["Plane-wave PAW DFT, with waves that fade out about a cutoff of 510 eV and end at 561, the one k-point (¼, ¼, ¼) and 0.01 eV of Gaussian smearing. The meta-GGA r²SCAN and the screened hybrid HSE06 each relaxed all the atoms, at a fixed lattice. Each cell is a periodic stack of 200 to 350 atoms or so, and a charge's images are corrected for in a model of layered dielectrics. Each charge has the lowest form that a search found near that site with the charge kept at the defect. Where a level lies outside the stack's gap, one of its charges is only metastable, and may lie several eV over a form that gives its carrier to the bands. A layer's band edges are calculated apart, in the same functional on a k-mesh, and lined up by the potential at its inner atoms. They are the bulk material's, and lack a thin layer's confinement, though a monolayer's are those of the lone sheet. A crystal's have r²SCAN's shift from spin–orbit coupling, which nothing else has, and a glass's lie in the tails of its bands. Against 10 measured levels of dangling bonds at Si and SiC under SiO₂, HSE06 was 0.58 eV off on average (28% of the gap). That failed our check, as it did no better between like cases than predicting no change. On Si its +1/0 levels were on average 0.31 eV too low (28%), and its 0/−1 levels 0.13 eV too high (12%). On SiC those of a C adatom over a second-layer C, which may not be the measured centre, were 2.01 eV too high (62%). Against 46 measured levels of main-group defects in bulk crystals, placed in the middle of such stacks' channels, HSE06 gave a value for 43, and was 0.13 eV off on average (7% of the gap). That missed our marks, but beat predicting no change between like cases. Against 24 measured levels of transition metals placed likewise, HSE06 was 0.18 eV off on average (13% of the gap). That passed our check. Against 7 measured valence offsets of heterojunctions, HSE06 was 0.12 eV off on average (23% of their size). That missed our marks, but beat predicting no change between like cases. HSE06's isotropic hyperfine couplings were a median of 22% from 9 measured ones. That missed our marks, but beat predicting no change between like cases."], "members": [{"member": "1.0 Å into the InP from interface 1, the (001) interface of In₀.₅Ga₀.₅As under InP (at In112, which was bonded to two As and two P)", "HSE06": 1.7, "HISS": 1.81, "r²SCAN": 2.13}, {"member": "3.8 Å into the InP from interface 1, the (001) interface of In₀.₅Ga₀.₅As under InP (at In127, which was bonded to four P)", "HSE06": 1.79, "HISS": 1.91, "r²SCAN": 2.21}, {"member": "6.8 Å into the InP from interface 1, the (001) interface of In₀.₅Ga₀.₅As under InP (at In144, which was bonded to four P)", "HSE06": 1.75, "HISS": 1.86, "r²SCAN": 2.17}], "agreement": {"margin": 0.05, "all methods": {"on_each_member's_sign": {"agree": 3, "disagree": 0}, "on_each_pair's_order": {"agree": 1, "disagree": 0, "too_close_to_tell": 2}}, "HISS against HSE06": {"on_each_member's_sign": {"agree": 3, "disagree": 0}, "on_each_pair's_order": {"agree": 1, "disagree": 0, "too_close_to_tell": 2}, "mean_difference": 0.113, "mean_absolute_difference_as_percent_of_the_mean_size": 6.5, "mean_absolute_difference_in_changes_between_members_as_percent_of_their_mean_size": 11.1}, "r²SCAN against HSE06": {"on_each_member's_sign": {"agree": 3, "disagree": 0}, "on_each_pair's_order": {"agree": 1, "disagree": 0, "too_close_to_tell": 2}, "mean_difference": 0.423, "mean_absolute_difference_as_percent_of_the_mean_size": 24.2, "mean_absolute_difference_in_changes_between_members_as_percent_of_their_mean_size": 11.1}}}, {"quantity": "the formation energy of charge +1, in eV, with atoms exchanged with their elements and the Fermi level at the valence edge of In₀.₅Ga₀.₅As", "methods_and_checks": ["Plane-wave PAW DFT, with waves that fade out about a cutoff of 510 eV and end at 561, the one k-point (¼, ¼, ¼) and 0.01 eV of Gaussian smearing. The meta-GGA r²SCAN and the screened hybrid HSE06 each relaxed all the atoms, at a fixed lattice. Each cell is a periodic stack of 200 to 350 atoms or so, and a charge's images are corrected for in a model of layered dielectrics. Each charge has the lowest form that a search found near that site with the charge kept at the defect. Where a level lies outside the stack's gap, one of its charges is only metastable, and may lie several eV over a form that gives its carrier to the bands. A layer's band edges are calculated apart, in the same functional on a k-mesh, and lined up by the potential at its inner atoms. They are the bulk material's, and lack a thin layer's confinement, though a monolayer's are those of the lone sheet. A crystal's have r²SCAN's shift from spin–orbit coupling, which nothing else has, and a glass's lie in the tails of its bands. Against 10 measured levels of dangling bonds at Si and SiC under SiO₂, HSE06 was 0.58 eV off on average (28% of the gap). That failed our check, as it did no better between like cases than predicting no change. On Si its +1/0 levels were on average 0.31 eV too low (28%), and its 0/−1 levels 0.13 eV too high (12%). On SiC those of a C adatom over a second-layer C, which may not be the measured centre, were 2.01 eV too high (62%). Against 46 measured levels of main-group defects in bulk crystals, placed in the middle of such stacks' channels, HSE06 gave a value for 43, and was 0.13 eV off on average (7% of the gap). That missed our marks, but beat predicting no change between like cases. Against 24 measured levels of transition metals placed likewise, HSE06 was 0.18 eV off on average (13% of the gap). That passed our check. Against 7 measured valence offsets of heterojunctions, HSE06 was 0.12 eV off on average (23% of their size). That missed our marks, but beat predicting no change between like cases. HSE06's isotropic hyperfine couplings were a median of 22% from 9 measured ones. That missed our marks, but beat predicting no change between like cases."], "members": [{"member": "1.0 Å into the InP from interface 1, the (001) interface of In₀.₅Ga₀.₅As under InP (at In112, which was bonded to two As and two P)", "HSE06": 2.12, "HISS": 2.37, "r²SCAN": 2.31}, {"member": "3.8 Å into the InP from interface 1, the (001) interface of In₀.₅Ga₀.₅As under InP (at In127, which was bonded to four P)", "HSE06": 2.22, "HISS": 2.47, "r²SCAN": 2.41}, {"member": "6.8 Å into the InP from interface 1, the (001) interface of In₀.₅Ga₀.₅As under InP (at In144, which was bonded to four P)", "HSE06": 2.22, "HISS": 2.46, "r²SCAN": 2.4}], "agreement": {"margin": 0.05, "all methods": {"on_each_member's_sign": {"agree": 3, "disagree": 0}, "on_each_pair's_order": {"agree": 2, "disagree": 0, "too_close_to_tell": 1}}, "HISS against HSE06": {"on_each_member's_sign": {"agree": 3, "disagree": 0}, "on_each_pair's_order": {"agree": 2, "disagree": 0, "too_close_to_tell": 1}, "mean_difference": 0.247, "mean_absolute_difference_as_percent_of_the_mean_size": 11.3, "mean_absolute_difference_in_changes_between_members_as_percent_of_their_mean_size": 10.0}, "r²SCAN against HSE06": {"on_each_member's_sign": {"agree": 3, "disagree": 0}, "on_each_pair's_order": {"agree": 2, "disagree": 0, "too_close_to_tell": 1}, "mean_difference": 0.187, "mean_absolute_difference_as_percent_of_the_mean_size": 8.5, "mean_absolute_difference_in_changes_between_members_as_percent_of_their_mean_size": 10.0}}}, {"quantity": "the formation energy of charge 0, in eV, with atoms exchanged with their elements", "methods_and_checks": ["Plane-wave PAW DFT, with waves that fade out about a cutoff of 510 eV and end at 561, the one k-point (¼, ¼, ¼) and 0.01 eV of Gaussian smearing. The meta-GGA r²SCAN and the screened hybrid HSE06 each relaxed all the atoms, at a fixed lattice. Each cell is a periodic stack of 200 to 350 atoms or so, and a charge's images are corrected for in a model of layered dielectrics. Each charge has the lowest form that a search found near that site with the charge kept at the defect. Where a level lies outside the stack's gap, one of its charges is only metastable, and may lie several eV over a form that gives its carrier to the bands. A layer's band edges are calculated apart, in the same functional on a k-mesh, and lined up by the potential at its inner atoms. They are the bulk material's, and lack a thin layer's confinement, though a monolayer's are those of the lone sheet. A crystal's have r²SCAN's shift from spin–orbit coupling, which nothing else has, and a glass's lie in the tails of its bands. Against 10 measured levels of dangling bonds at Si and SiC under SiO₂, HSE06 was 0.58 eV off on average (28% of the gap). That failed our check, as it did no better between like cases than predicting no change. On Si its +1/0 levels were on average 0.31 eV too low (28%), and its 0/−1 levels 0.13 eV too high (12%). On SiC those of a C adatom over a second-layer C, which may not be the measured centre, were 2.01 eV too high (62%). Against 46 measured levels of main-group defects in bulk crystals, placed in the middle of such stacks' channels, HSE06 gave a value for 43, and was 0.13 eV off on average (7% of the gap). That missed our marks, but beat predicting no change between like cases. Against 24 measured levels of transition metals placed likewise, HSE06 was 0.18 eV off on average (13% of the gap). That passed our check. Against 7 measured valence offsets of heterojunctions, HSE06 was 0.12 eV off on average (23% of their size). That missed our marks, but beat predicting no change between like cases. HSE06's isotropic hyperfine couplings were a median of 22% from 9 measured ones. That missed our marks, but beat predicting no change between like cases."], "members": [{"member": "1.0 Å into the InP from interface 1, the (001) interface of In₀.₅Ga₀.₅As under InP (at In112, which was bonded to two As and two P)", "HSE06": 2.7, "HISS": 3.13, "r²SCAN": 2.69}, {"member": "3.8 Å into the InP from interface 1, the (001) interface of In₀.₅Ga₀.₅As under InP (at In127, which was bonded to four P)", "HSE06": 2.76, "HISS": 3.16, "r²SCAN": 2.76}, {"member": "6.8 Å into the InP from interface 1, the (001) interface of In₀.₅Ga₀.₅As under InP (at In144, which was bonded to four P)", "HSE06": 2.8, "HISS": 3.21, "r²SCAN": 2.8}], "agreement": {"margin": 0.05, "all methods": {"on_each_member's_sign": {"agree": 3, "disagree": 0}, "on_each_pair's_order": {"agree": 1, "disagree": 0, "too_close_to_tell": 2}}, "HISS against HSE06": {"on_each_member's_sign": {"agree": 3, "disagree": 0}, "on_each_pair's_order": {"agree": 1, "disagree": 0, "too_close_to_tell": 2}, "mean_difference": 0.413, "mean_absolute_difference_as_percent_of_the_mean_size": 15.0, "mean_absolute_difference_in_changes_between_members_as_percent_of_their_mean_size": 30.0}, "r²SCAN against HSE06": {"on_each_member's_sign": {"agree": 3, "disagree": 0}, "on_each_pair's_order": {"agree": 2, "disagree": 0, "too_close_to_tell": 1}, "mean_difference": -0.00333, "mean_absolute_difference_as_percent_of_the_mean_size": 0.1, "mean_absolute_difference_in_changes_between_members_as_percent_of_their_mean_size": 10.0}}}, {"quantity": "the formation energy of charge −1, in eV, with atoms exchanged with their elements and the Fermi level at the valence edge of In₀.₅Ga₀.₅As", "methods_and_checks": ["Plane-wave PAW DFT, with waves that fade out about a cutoff of 510 eV and end at 561, the one k-point (¼, ¼, ¼) and 0.01 eV of Gaussian smearing. The meta-GGA r²SCAN and the screened hybrid HSE06 each relaxed all the atoms, at a fixed lattice. Each cell is a periodic stack of 200 to 350 atoms or so, and a charge's images are corrected for in a model of layered dielectrics. Each charge has the lowest form that a search found near that site with the charge kept at the defect. Where a level lies outside the stack's gap, one of its charges is only metastable, and may lie several eV over a form that gives its carrier to the bands. A layer's band edges are calculated apart, in the same functional on a k-mesh, and lined up by the potential at its inner atoms. They are the bulk material's, and lack a thin layer's confinement, though a monolayer's are those of the lone sheet. A crystal's have r²SCAN's shift from spin–orbit coupling, which nothing else has, and a glass's lie in the tails of its bands. Against 10 measured levels of dangling bonds at Si and SiC under SiO₂, HSE06 was 0.58 eV off on average (28% of the gap). That failed our check, as it did no better between like cases than predicting no change. On Si its +1/0 levels were on average 0.31 eV too low (28%), and its 0/−1 levels 0.13 eV too high (12%). On SiC those of a C adatom over a second-layer C, which may not be the measured centre, were 2.01 eV too high (62%). Against 46 measured levels of main-group defects in bulk crystals, placed in the middle of such stacks' channels, HSE06 gave a value for 43, and was 0.13 eV off on average (7% of the gap). That missed our marks, but beat predicting no change between like cases. Against 24 measured levels of transition metals placed likewise, HSE06 was 0.18 eV off on average (13% of the gap). That passed our check. Against 7 measured valence offsets of heterojunctions, HSE06 was 0.12 eV off on average (23% of their size). That missed our marks, but beat predicting no change between like cases. HSE06's isotropic hyperfine couplings were a median of 22% from 9 measured ones. That missed our marks, but beat predicting no change between like cases."], "members": [{"member": "1.0 Å into the InP from interface 1, the (001) interface of In₀.₅Ga₀.₅As under InP (at In112, which was bonded to two As and two P)", "HSE06": 3.9, "HISS": 4.5, "r²SCAN": 3.61}, {"member": "3.8 Å into the InP from interface 1, the (001) interface of In₀.₅Ga₀.₅As under InP (at In127, which was bonded to four P)", "HSE06": 4.02, "HISS": 4.63, "r²SCAN": 3.73}, {"member": "6.8 Å into the InP from interface 1, the (001) interface of In₀.₅Ga₀.₅As under InP (at In144, which was bonded to four P)", "HSE06": 4.07, "HISS": 4.67, "r²SCAN": 3.77}], "agreement": {"margin": 0.05, "all methods": {"on_each_member's_sign": {"agree": 3, "disagree": 0}, "on_each_pair's_order": {"agree": 2, "disagree": 0, "too_close_to_tell": 1}}, "HISS against HSE06": {"on_each_member's_sign": {"agree": 3, "disagree": 0}, "on_each_pair's_order": {"agree": 2, "disagree": 0, "too_close_to_tell": 1}, "mean_difference": 0.603, "mean_absolute_difference_as_percent_of_the_mean_size": 15.1, "mean_absolute_difference_in_changes_between_members_as_percent_of_their_mean_size": 5.9}, "r²SCAN against HSE06": {"on_each_member's_sign": {"agree": 3, "disagree": 0}, "on_each_pair's_order": {"agree": 2, "disagree": 0, "too_close_to_tell": 1}, "mean_difference": -0.293, "mean_absolute_difference_as_percent_of_the_mean_size": 7.3, "mean_absolute_difference_in_changes_between_members_as_percent_of_their_mean_size": 5.9}}}]}